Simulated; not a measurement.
{"formula": "Sc8C3OSe3", "space_group": "R-3m", "property": "orbital make-up of the electronic states", "method": {"name": "r²SCAN, with Löwdin's projections of the states", "program": "our DFT code", "known_error": "In our tests on 61 crystals, our DFT code and VASP agreed within 0.05 eV on a centre and 1 point on a share nine times in ten, but another choice of orbitals often changes a share by 10 to 60% of itself, and typically moves a centre by 0.1 eV, or by 0.3 for an early metal's d and 0.7 for a metal's p."}, "notes": ["Our DFT code projects the states on free atoms' orbitals, made orthogonal by Löwdin's method, and our own script averages over energy, so counts and shares are approximate.", "A shell's centre is the mean energy of the middle 80% of its filled states, over all its element's atoms, and its marks are the means around their 10% and 90% points. Its count includes its share of the bonds, so a formally empty shell has one too.", "What a shell has below the lowest energy that is counted, as in the 2s bands of N, O and F, is left out, so its count can be short.", "Energies are from the Fermi level, and states are counted down to −12 eV. A shell may have gaps between its marks, so its centre is a mean and needn't be a level. Weight in a distant band can pull a mark far out, and the centre too.", "Densities of states are of both spins, and are converged to about 5%, except beside narrow peaks and in dips. Those at the Fermi level are averaged over about 0.1 eV, so beside a steep edge they take in its tail.", "The rest of the states lies in shells that aren't named, such as most elements' outer s, or in no orbital, as between the atoms. Most metals' empty p shells aren't projected on, so their neighbours' counts and shares take in part of that weight.", "The d shell of Sc is wide enough to take in part of the neighbours' states, so its weight in the filled states and at the Fermi level can be too high.", "These states are calculated without spin–orbit coupling, which would split Se 4p."], "values": {"filled_shells": {"Sc 3d": {"electrons_per_atom": 1.7, "centre_eV": -2.83, "lower_mark_eV": -7.1, "upper_mark_eV": -0.3}, "C 2p": {"electrons_per_atom": 3.5, "centre_eV": -2.57, "lower_mark_eV": -3.8, "upper_mark_eV": -1.9}, "O 2p": {"electrons_per_atom": 5.0, "centre_eV": -5.91, "lower_mark_eV": -6.3, "upper_mark_eV": -4.8}, "Se 4p": {"electrons_per_atom": 4.7, "centre_eV": -4.44, "lower_mark_eV": -5.9, "upper_mark_eV": -2.4}}, "states_at_the_fermi_level_per_eV_per_atom": 0.38, "mean_states_per_eV_per_atom_in_ranges_from_the_fermi_level": {"−1.5 to 0 eV": 0.19, "−0.3 to 0 eV": 0.28, "0 to 0.3 eV": 0.45, "0 to 1.5 eV": 0.46}, "shares_at_the_fermi_level_percent": {"Sc 3d": 90, "C 2p": 3, "Se 4p": 3, "the rest": 4}, "states_at_the_fermi_level_per_eV_per_atom_of_its_element": {"Sc 3d": 0.65, "C 2p": 0.056, "O 2p": 0.014, "Se 4p": 0.055}}, "structure": {"cell": {"a": 6.89, "c": 18.128}, "sites": [["Sc", "6c", 0, 0, 0.2325], ["Sc", "18h", 0.1616, 0.8384, 0.0997], ["C", "9d", 0.5, 0, 0.5], ["O", "3b", 0, 0, 0.5], ["Se", "9e", 0.5, 0, 0]], "relaxed_in": "r²SCAN", "starting_structure": "a calculated one from the Alexandria database"}, "ground_state": {"method": "r²SCAN", "program": "our DFT code", "energy_above_hull_meV_per_atom": 50, "magnetic_order": "none"}, "notes_on_the_results": {"notes": ["Within 1.5 eV of the Fermi level the density of states, per eV and atom and averaged over about 0.1 eV, is highest (0.85) at the upper end of that range. Within 1.5 eV of the Fermi level it is lowest (0.030) at −1.15 eV."]}, "run_times": {"this_property": ["Our DFT code, r²SCAN single point with density of states (15 atoms, 6×6×6 k-mesh, 12×12×12 k-mesh for the density of states): 24 s on 16 vCPUs (AMD EPYC)."]}}